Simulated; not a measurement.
{"material": "amorphous Al₀.₆Mg₀.₄O₁.₃ on Si", "family": "amorphous insulators on silicon, germanium and other cubic channels", "design": {"channel": "Si", "host": "Al", "guest": "Mg", "share": 0.4, "nitrogen": 0}, "what": "one periodic stack of amorphous Al₀.₆Mg₀.₄O₁.₃ and Si(001), with two interfaces", "formula": "Al36Mg24O94Si88", "method": "A stack is periodic, with two abrupt interfaces on Si(001), and has no native oxide, interlayer, hydrogen or fixed charge. The insulator has just enough extra anions to take the electrons of the faces' cut bonds. The insulator was melted and quenched between the faces by the learned potential PET-MAD, with every mass set to 25 u, under restraints that keep the channel whole, its back bonds free of anions, the anions apart and the film unpolarised. Then r²SCAN relaxed it for up to about eight steps at one k-point, with the channel's inner planes held, and lined up the two sides by the potentials at their atoms. The insulator's edges are medians over 6 cells of the glass alone, which PET-MAD quenched and r²SCAN relaxed. They are from PBE0 with 1/ε∞ of exact exchange, in one snapshot of PET-MAD's zero-point and 300 K vibrations. The channel's edges are HSE06's at r²SCAN's lattice, with the valence edge raised as spin–orbit coupling raises r²SCAN's. The code is our DFT code, but for the channel's lattice and spin–orbit shift and the glass's ε∞, which are VASP's.", "check_against_measurements": {"summary": "This method failed its check, against internal photoemission from one group on 12 channels and photoemission from seven groups on silicon. Between channels, a change in the insulator's conduction edge over the channel's valence edge was 0.68 eV off (root mean square), where 0.5 was allowed and predicting no change gives 0.70. A change of insulator was 0.69 eV off for electrons, against 0.64, and 0.87 for holes, against 0.92. Without silica, both were about twice as far off as predicting no change. Against internal photoemission, the conduction edges of insulators other than silica lay 0.5 eV too low on silicon, on average, and 0.5 eV too high on germanium. Barriers for holes were 0.7 eV too high on average, and Al₂O₃'s and HfO₂'s on silicon 0.9 to 2.3 eV too high. Nine of the alloy channels weren't compared, SiGe among them. The channel's gap, which the barrier for electrons subtracts, is unchecked, as are the density, the permittivity and the bonds.", "properties": {}}, "caveats": ["The potential feels no long-range field, and it sets where the ions near the interface end up, and so the interface's dipole. Melting eight pairs again in r²SCAN moved their mean barriers by up to 0.7 eV, and the standard errors leave that out.", "A stack has a gap if r²SCAN gives it over 0.3 eV at its one k-point. The others are averaged in, and the mean is unsound if they are the majority.", "By our own rule, a cell is partly crystallised if its cations' strongest Bragg peak is over half a perfect crystal's. Glassy ones have 0.15 to 0.4 of it, and some lie between.", "The hybrid's gaps of these glasses can miss those of real films by about 2 eV either way. Silica's is 9.9 eV against a measured 8.9 (Afanas'ev and Stesmans, 2000)."], "why_null": "On silicon, melts by this potential put the conduction edges of Al₂O₃, AlN and ZrO₂ 0.9 to 1.7 eV below those from internal photoemission, so such melts' barriers are left null where the cations are mostly Al or mostly Zr.", "against_photoemission": "This very pair wasn't compared. In the check's Al₂O₃ on Si, the insulator's conduction edge over the channel's valence edge is 1.37 eV below the median of 4 series of measurements (whose values span 0.6 eV), and the barrier for holes is 1.87 eV above the median of 6 series of measurements (whose values span 1.0 eV). This design may miss by another amount.", "this_stack": {"electron_barrier_ev": null, "hole_barrier_ev": null, "r2scan_gap_at_one_k_point_ev": 0.021}, "mean_of_all_stacks": {"electron_barrier_ev": null, "hole_barrier_ev": null, "percent_with_a_gap": 90.0}, "partly_crystallised": false, "strongest_bragg_peak_of_the_cations": 0.216, "mean_atom_of_the_channel_faces": {"bonds_to_insulator_anions": 1.875, "bonds_to_insulator_cations": 0.0, "bonds_along_the_face": 0.0, "share_with_under_four_bonds": 0.125}, "largest_force_left_ev_angstrom": 0.039, "quench_ps": 13.8, "structure_from_learned_potential": {"lattice_angstrom": [[10.88, 0.0, 0.0], [0.0, 10.88, 0.0], [0.0, 0.0, 31.202]], "sites_fractional": [["Si", 0.991, 0.9717, 0.4422], ["Si", 0.2746, 0.2623, 0.4366], ["Si", 0.9668, 0.4808, 0.4403], ["Si", 0.2753, 0.7733, 0.4302], ["Si", 0.4815, 0.9856, 0.4359], ["Si", 0.7796, 0.254, 0.4426], ["Si", 0.4773, 0.476, 0.4335], ["Si", 0.7639, 0.7834, 0.4427], ["Si", 0.1217, 0.3754, 0.398], ["Si", 0.3742, 0.1236, 0.3911], ["Si", 0.1252, 0.8774, 0.3916], ["Si", 0.3759, 0.6207, 0.3897], ["Si", 0.632, 0.3654, 0.3971], ["Si", 0.8888, 0.1225, 0.3966], ["Si", 0.6309, 0.8832, 0.3936], ["Si", 0.863, 0.6266, 0.3976], ["Si", 0.0043, 0.2504, 0.3508], ["Si", 0.248, 0.0014, 0.3477], ["Si", 0.997, 0.745, 0.3508], ["Si", 0.243, 0.4974, 0.3495], ["Si", 0.5049, 0.2488, 0.3497], ["Si", 0.7557, 0.0068, 0.3501], ["Si", 0.5049, 0.7528, 0.3493], ["Si", 0.7466, 0.499, 0.3511], ["Si", 0.125, 0.125, 0.3051], ["Si", 0.375, 0.375, 0.3051], ["Si", 0.125, 0.625, 0.3051], ["Si", 0.375, 0.875, 0.3051], ["Si", 0.625, 0.125, 0.3051], ["Si", 0.875, 0.375, 0.3051], ["Si", 0.625, 0.625, 0.3051], ["Si", 0.875, 0.875, 0.3051], ["Si", 0.0, 0.0, 0.2615], ["Si", 0.25, 0.25, 0.2615], ["Si", 0.0, 0.5, 0.2615], ["Si", 0.25, 0.75, 0.2615], ["Si", 0.5, 0.0, 0.2615], ["Si", 0.75, 0.25, 0.2615], ["Si", 0.5, 0.5, 0.2615], ["Si", 0.75, 0.75, 0.2615], ["Si", 0.125, 0.375, 0.2179], ["Si", 0.375, 0.125, 0.2179], ["Si", 0.125, 0.875, 0.2179], ["Si", 0.375, 0.625, 0.2179], ["Si", 0.625, 0.375, 0.2179], ["Si", 0.875, 0.125, 0.2179], ["Si", 0.625, 0.875, 0.2179], ["Si", 0.875, 0.625, 0.2179], ["Si", 0.0, 0.25, 0.1743], ["Si", 0.25, 0.0, 0.1743], ["Si", 0.0, 0.75, 0.1743], ["Si", 0.25, 0.5, 0.1743], ["Si", 0.5, 0.25, 0.1743], ["Si", 0.75, 0.0, 0.1743], ["Si", 0.5, 0.75, 0.1743], ["Si", 0.75, 0.5, 0.1743], ["Si", 0.125, 0.125, 0.1308], ["Si", 0.375, 0.375, 0.1308], ["Si", 0.125, 0.625, 0.1308], ["Si", 0.375, 0.875, 0.1308], ["Si", 0.625, 0.125, 0.1308], ["Si", 0.875, 0.375, 0.1308], ["Si", 0.625, 0.625, 0.1308], ["Si", 0.875, 0.875, 0.1308], ["Si", 0.9965, 0.0002, 0.0868], ["Si", 0.2534, 0.2543, 0.0862], ["Si", 0.9981, 0.5038, 0.0865], ["Si", 0.2547, 0.7483, 0.088], ["Si", 0.5001, 0.9989, 0.0879], ["Si", 0.7551, 0.2481, 0.0888], ["Si", 0.4945, 0.5021, 0.0865], ["Si", 0.7576, 0.7492, 0.0856], ["Si", 0.1321, 0.3911, 0.0439], ["Si", 0.3798, 0.1236, 0.0435], ["Si", 0.1271, 0.8708, 0.0466], ["Si", 0.3735, 0.6309, 0.0402], ["Si", 0.6296, 0.3741, 0.0484], ["Si", 0.8789, 0.1325, 0.0423], ["Si", 0.6321, 0.8817, 0.0453], ["Si", 0.8863, 0.6293, 0.038], ["Si", 0.03, 0.2453, 0.0017], ["Si", 0.2253, 0.0197, 0.0044], ["Si", 0.0537, 0.7252, 0.9966], ["Si", 0.2144, 0.5463, 0.9953], ["Si", 0.5305, 0.2301, 0.0038], ["Si", 0.7376, 0.0204, 0.9996], ["Si", 0.5281, 0.7407, 0.0019], ["Si", 0.73, 0.5142, 0.0025], ["O", 0.2986, 0.1964, 0.6306], ["Mg", 0.1747, 0.8908, 0.5201], ["Mg", 0.1098, 0.1406, 0.5231], ["O", 0.5992, 0.7479, 0.6104], ["Al", 0.8671, 0.9272, 0.8186], ["Al", 0.9225, 0.6136, 0.8757], ["Mg", 0.7863, 0.1009, 0.8757], ["O", 0.2114, 0.7649, 0.7944], ["Al", 0.5632, 0.2255, 0.8461], ["Mg", 0.39, 0.1514, 0.522], ["O", 0.7434, 0.1676, 0.4829], ["O", 0.0344, 0.8118, 0.9507], ["O", 0.2547, 0.9638, 0.9585], ["O", 0.4831, 0.3142, 0.9655], ["O", 0.0024, 0.5489, 0.4856], ["O", 0.1995, 0.4107, 0.5962], ["O", 0.2073, 0.0282, 0.7399], ["O", 0.3632, 0.6102, 0.8438], ["O", 0.0735, 0.178, 0.7987], ["Mg", 0.5063, 0.7294, 0.4816], ["O", 0.5719, 0.3347, 0.6236], ["O", 0.2462, 0.1859, 0.4793], ["Al", 0.2079, 0.8106, 0.6477], ["Al", 0.4392, 0.8019, 0.9024], ["O", 0.4569, 0.2135, 0.89], ["Mg", 0.6506, 0.6297, 0.924], ["Al", 0.2987, 0.278, 0.6797], ["Mg", 0.7663, 0.1666, 0.6956], ["O", 0.9405, 0.4563, 0.8855], ["Al", 0.1911, 0.1761, 0.7595], ["O", 0.6954, 0.8087, 0.6921], ["O", 0.552, 0.5855, 0.6832], ["Mg", 0.6244, 0.3554, 0.9265], ["O", 0.0049, 0.3075, 0.9578], ["O", 0.2533, 0.4943, 0.9492], ["O", 0.8371, 0.6448, 0.8295], ["O", 0.8025, 0.1662, 0.5963], ["O", 0.7779, 0.5786, 0.6458], ["O", 0.0641, 0.3114, 0.5279], ["Mg", 0.0905, 0.3164, 0.9026], ["O", 0.7572, 0.4054, 0.5637], ["Al", 0.5607, 0.5622, 0.7484], ["O", 0.6577, 0.0448, 0.6502], ["Al", 0.2224, 0.076, 0.6037], ["O", 0.398, 0.9493, 0.8875], ["O", 0.0719, 0.6759, 0.8694], ["O", 0.8693, 0.3716, 0.461], ["O", 0.9601, 0.5209, 0.5829], ["O", 0.2352, 0.5223, 0.5168], ["O", 0.6876, 0.9557, 0.5521], ["O", 0.2339, 0.4035, 0.8726], ["Al", 0.187, 0.8627, 0.921], ["O", 0.7425, 0.4596, 0.9556], ["O", 0.3544, 0.3176, 0.5417], ["Al", 0.7959, 0.4907, 0.6958], ["O", 0.6783, 0.0435, 0.7337], ["O", 0.9257, 0.0618, 0.6648], ["Mg", 0.0528, 0.6572, 0.6947], ["Al", 0.2023, 0.3803, 0.5415], ["O", 0.8003, 0.9497, 0.9598], ["O", 0.9889, 0.3153, 0.6445], ["O", 0.7105, 0.357, 0.6894], ["O", 0.4626, 0.9032, 0.6985], ["O", 0.5077, 0.5506, 0.4775], ["O", 0.5318, 0.4922, 0.9036], ["Al", 0.6623, 0.7869, 0.552], ["Al", 0.1083, 0.8009, 0.8352], ["O", 0.3127, 0.2495, 0.7883], ["O", 0.1624, 0.2804, 0.7126], ["Al", 0.3494, 0.0957, 0.8939], ["O", 0.2425, 0.4925, 0.7832], ["O", 0.0047, 0.8754, 0.7999], ["O", 0.7052, 0.2827, 0.8769], ["Al", 0.5476, 0.4082, 0.676], ["Al", 0.7438, 0.0083, 0.6052], ["O", 0.5781, 0.1869, 0.5513], ["O", 0.5159, 0.4077, 0.7361], ["O", 0.086, 0.7515, 0.5439], ["Mg", 0.4127, 0.4854, 0.5256], ["Mg", 0.9502, 0.7565, 0.5833], ["Al", 0.658, 0.6884, 0.658], ["Al", 0.8791, 0.8486, 0.924], ["Mg", 0.2907, 0.5397, 0.6309], ["O", 0.9113, 0.2368, 0.7299], ["O", 0.2128, 0.7451, 0.4764], ["O", 0.5634, 0.7215, 0.8768], ["O", 0.7352, 0.5875, 0.7379], ["O", 0.2886, 0.7412, 0.915], ["Al", 0.0597, 0.4494, 0.6194], ["O", 0.0513, 0.7965, 0.6355], ["O", 0.5732, 0.1971, 0.7883], ["Al", 0.921, 0.2153, 0.7852], ["Al", 0.6688, 0.0566, 0.7904], ["Mg", 0.6764, 0.7312, 0.8299], ["O", 0.6357, 0.1286, 0.9857], ["O", 0.4671, 0.3802, 0.8304], ["Al", 0.2991, 0.3882, 0.8204], ["Mg", 0.1265, 0.8701, 0.7484], ["O", 0.3781, 0.41, 0.6637], ["O", 0.1257, 0.1295, 0.0001], ["Al", 0.7999, 0.5436, 0.5897], ["O", 0.733, 0.8684, 0.7939], ["O", 0.682, 0.7681, 0.4861], ["Mg", 0.0833, 0.0932, 0.857], ["O", 0.5143, 0.0435, 0.4835], ["Al", 0.859, 0.3345, 0.8643], ["O", 0.2642, 0.0353, 0.5494], ["Al", 0.6455, 0.0818, 0.5165], ["Mg", 0.4004, 0.3354, 0.6025], ["Mg", 0.7976, 0.7767, 0.7414], ["O", 0.3361, 0.7214, 0.6296], ["O", 0.6109, 0.5682, 0.8062], ["O", 0.2063, 0.1625, 0.8954], ["O", 0.127, 0.5461, 0.6563], ["O", 0.3978, 0.8575, 0.449], ["Mg", 0.3754, 0.3746, 0.915], ["O", 0.8439, 0.8844, 0.6144], ["Mg", 0.2291, 0.5864, 0.8878], ["Al", 0.127, 0.6361, 0.5082], ["O", 0.3797, 0.3684, 0.4487], ["Al", 0.6131, 0.9504, 0.6931], ["O", 0.13, 0.9213, 0.8732], ["O", 0.2104, 0.7641, 0.7023], ["O", 0.9532, 0.8137, 0.7116], ["O", 0.951, 0.4868, 0.7109], ["Al", 0.6748, 0.2773, 0.5855], ["O", 0.6309, 0.0665, 0.8467], ["O", 0.4002, 0.1927, 0.7123], ["O", 0.8286, 0.6973, 0.9157], ["O", 0.786, 0.6829, 0.5616], ["Al", 0.9396, 0.8978, 0.6611], ["O", 0.0696, 0.1131, 0.5885], ["O", 0.5078, 0.7923, 0.955], ["O", 0.6321, 0.6307, 0.9928], ["O", 0.0583, 0.0008, 0.4873], ["Al", 0.5056, 0.5366, 0.8494], ["O", 0.8544, 0.3499, 0.8079], ["O", 0.9443, 0.2012, 0.8765], ["Al", 0.0108, 0.3357, 0.7022], ["Al", 0.4571, 0.2702, 0.7591], ["O", 0.4292, 0.5376, 0.5848], ["O", 0.2445, 0.9642, 0.6426], ["Mg", 0.3355, 0.0233, 0.6958], ["Mg", 0.3952, 0.7394, 0.7017], ["O", 0.4339, 0.662, 0.7555], ["Al", 0.3078, 0.636, 0.7908], ["Mg", 0.7864, 0.5104, 0.7935], ["O", 0.8802, 0.8735, 0.4536], ["O", 0.4971, 0.7594, 0.5411], ["Al", 0.4557, 0.6944, 0.5912], ["Al", 0.9539, 0.1649, 0.6221], ["O", 0.8658, 0.9331, 0.8756], ["Mg", 0.9192, 0.4118, 0.5283], ["O", 0.8345, 0.0853, 0.8039]]}, "structure_after_r2scan": {"lattice_angstrom": [[10.88, 0.0, 0.0], [0.0, 10.88, 0.0], [0.0, 0.0, 31.202]], "sites_fractional": [["Si", 0.9886, 0.9679, 0.4391], ["Si", 0.2712, 0.2561, 0.4358], ["Si", 0.9594, 0.4748, 0.4394], ["Si", 0.2766, 0.7702, 0.431], ["Si", 0.4819, 0.9773, 0.4364], ["Si", 0.771, 0.2478, 0.4431], ["Si", 0.4718, 0.4739, 0.4349], ["Si", 0.7665, 0.7743, 0.4341], ["Si", 0.1186, 0.3721, 0.3977], ["Si", 0.3755, 0.1185, 0.391], ["Si", 0.1288, 0.8755, 0.3906], ["Si", 0.3741, 0.6181, 0.3899], ["Si", 0.6275, 0.364, 0.3977], ["Si", 0.8848, 0.1216, 0.396], ["Si", 0.6284, 0.8827, 0.3903], ["Si", 0.8672, 0.62, 0.3927], ["Si", 0.0015, 0.2491, 0.3504], ["Si", 0.2487, 0.0005, 0.3473], ["Si", 0.9996, 0.7447, 0.3498], ["Si", 0.2414, 0.4953, 0.3498], ["Si", 0.5031, 0.2474, 0.35], ["Si", 0.7547, 0.0069, 0.3491], ["Si", 0.5019, 0.7503, 0.3489], ["Si", 0.7438, 0.494, 0.3501], ["Si", 0.125, 0.125, 0.3051], ["Si", 0.375, 0.375, 0.3051], ["Si", 0.125, 0.625, 0.3051], ["Si", 0.375, 0.875, 0.3051], ["Si", 0.625, 0.125, 0.3051], ["Si", 0.875, 0.375, 0.3051], ["Si", 0.625, 0.625, 0.3051], ["Si", 0.875, 0.875, 0.3051], ["Si", 0.0, 0.0, 0.2615], ["Si", 0.25, 0.25, 0.2615], ["Si", 0.0, 0.5, 0.2615], ["Si", 0.25, 0.75, 0.2615], ["Si", 0.5, 0.0, 0.2615], ["Si", 0.75, 0.25, 0.2615], ["Si", 0.5, 0.5, 0.2615], ["Si", 0.75, 0.75, 0.2615], ["Si", 0.125, 0.375, 0.2179], ["Si", 0.375, 0.125, 0.2179], ["Si", 0.125, 0.875, 0.2179], ["Si", 0.375, 0.625, 0.2179], ["Si", 0.625, 0.375, 0.2179], ["Si", 0.875, 0.125, 0.2179], ["Si", 0.625, 0.875, 0.2179], ["Si", 0.875, 0.625, 0.2179], ["Si", 0.0, 0.25, 0.1743], ["Si", 0.25, 0.0, 0.1743], ["Si", 0.0, 0.75, 0.1743], ["Si", 0.25, 0.5, 0.1743], ["Si", 0.5, 0.25, 0.1743], ["Si", 0.75, 0.0, 0.1743], ["Si", 0.5, 0.75, 0.1743], ["Si", 0.75, 0.5, 0.1743], ["Si", 0.125, 0.125, 0.1308], ["Si", 0.375, 0.375, 0.1308], ["Si", 0.125, 0.625, 0.1308], ["Si", 0.375, 0.875, 0.1308], ["Si", 0.625, 0.125, 0.1308], ["Si", 0.875, 0.375, 0.1308], ["Si", 0.625, 0.625, 0.1308], ["Si", 0.875, 0.875, 0.1308], ["Si", 0.9966, 0.0, 0.086], ["Si", 0.2513, 0.2536, 0.086], ["Si", 0.9947, 0.5047, 0.0865], ["Si", 0.2517, 0.7506, 0.0876], ["Si", 0.4991, 0.9994, 0.0877], ["Si", 0.7522, 0.2506, 0.0879], ["Si", 0.4921, 0.5027, 0.0867], ["Si", 0.7553, 0.75, 0.0854], ["Si", 0.1289, 0.3911, 0.0444], ["Si", 0.3741, 0.1198, 0.0432], ["Si", 0.1231, 0.8688, 0.0442], ["Si", 0.3671, 0.6277, 0.0407], ["Si", 0.6229, 0.3746, 0.0474], ["Si", 0.8735, 0.1292, 0.0419], ["Si", 0.6286, 0.8805, 0.0447], ["Si", 0.8792, 0.6283, 0.0372], ["Si", 0.0224, 0.2458, 0.0022], ["Si", 0.2182, 0.0208, 0.0019], ["Si", 0.0442, 0.7225, 0.9954], ["Si", 0.206, 0.5455, 0.9953], ["Si", 0.5226, 0.2275, 0.004], ["Si", 0.7306, 0.0198, 0.9976], ["Si", 0.5154, 0.7443, 0.0026], ["Si", 0.7171, 0.5196, 0.0013], ["O", 0.2679, 0.187, 0.6305], ["Mg", 0.1562, 0.8849, 0.5209], ["Mg", 0.0969, 0.1374, 0.521], ["O", 0.5642, 0.7342, 0.6209], ["Al", 0.8308, 0.9092, 0.8186], ["Al", 0.8929, 0.5924, 0.875], ["Mg", 0.7509, 0.0708, 0.8872], ["O", 0.1732, 0.7406, 0.7922], ["Al", 0.5277, 0.1958, 0.8512], ["Mg", 0.378, 0.1427, 0.5234], ["O", 0.735, 0.165, 0.4842], ["O", 0.0147, 0.8057, 0.951], ["O", 0.2403, 0.9814, 0.9523], ["O", 0.4693, 0.3075, 0.9654], ["O", 0.9905, 0.5471, 0.4837], ["O", 0.172, 0.4079, 0.5941], ["O", 0.1704, 0.01, 0.7391], ["O", 0.3377, 0.5969, 0.8455], ["O", 0.0331, 0.1592, 0.7973], ["Mg", 0.5233, 0.7189, 0.4901], ["O", 0.5423, 0.3243, 0.6243], ["O", 0.2392, 0.1769, 0.4773], ["Al", 0.1728, 0.7982, 0.6456], ["Al", 0.417, 0.7902, 0.9058], ["O", 0.4178, 0.1858, 0.894], ["Mg", 0.6371, 0.6158, 0.9222], ["Al", 0.2682, 0.2634, 0.6808], ["Mg", 0.7096, 0.1605, 0.699], ["O", 0.9002, 0.4326, 0.8814], ["Al", 0.1544, 0.1562, 0.76], ["O", 0.6636, 0.7942, 0.6985], ["O", 0.5189, 0.5648, 0.6874], ["Mg", 0.6093, 0.352, 0.928], ["O", 0.9915, 0.3071, 0.9583], ["O", 0.2444, 0.4859, 0.9502], ["O", 0.8019, 0.6275, 0.8301], ["O", 0.7755, 0.1658, 0.5968], ["O", 0.7455, 0.5614, 0.6487], ["O", 0.0448, 0.3083, 0.5237], ["Mg", 0.0548, 0.2968, 0.9001], ["O", 0.7304, 0.3967, 0.5636], ["Al", 0.5245, 0.5413, 0.7499], ["O", 0.6306, 0.0349, 0.6543], ["Al", 0.1964, 0.0662, 0.6029], ["O", 0.3412, 0.9248, 0.8858], ["O", 0.0435, 0.6492, 0.8674], ["O", 0.859, 0.3688, 0.4591], ["O", 0.9316, 0.5137, 0.5843], ["O", 0.2221, 0.5143, 0.5137], ["O", 0.676, 0.958, 0.5578], ["O", 0.2021, 0.3875, 0.8752], ["Al", 0.1908, 0.8649, 0.9125], ["O", 0.7258, 0.4606, 0.9546], ["O", 0.3304, 0.3085, 0.5419], ["Al", 0.7655, 0.4718, 0.698], ["O", 0.6348, 0.0321, 0.7368], ["O", 0.8864, 0.0271, 0.6501], ["Mg", 0.0278, 0.6289, 0.6998], ["Al", 0.1811, 0.3767, 0.5399], ["O", 0.7836, 0.9555, 0.954], ["O", 0.9657, 0.3007, 0.6434], ["O", 0.6751, 0.342, 0.6914], ["O", 0.4285, 0.8888, 0.6982], ["O", 0.4952, 0.5434, 0.4801], ["O", 0.5133, 0.481, 0.9022], ["Al", 0.6548, 0.7936, 0.5758], ["Al", 0.0681, 0.775, 0.8327], ["O", 0.2745, 0.2283, 0.7891], ["O", 0.1295, 0.2605, 0.7126], ["Al", 0.3043, 0.0766, 0.8997], ["O", 0.2097, 0.4717, 0.7861], ["O", 0.9599, 0.8432, 0.7964], ["O", 0.6678, 0.2625, 0.8786], ["Al", 0.5139, 0.3923, 0.678], ["Al", 0.7357, 0.0071, 0.6134], ["O", 0.5555, 0.1845, 0.5493], ["O", 0.4816, 0.3846, 0.7385], ["O", 0.067, 0.7412, 0.5407], ["Mg", 0.3973, 0.474, 0.5268], ["Mg", 0.9314, 0.718, 0.579], ["Al", 0.6276, 0.6695, 0.6663], ["Al", 0.8662, 0.8351, 0.9234], ["Mg", 0.2643, 0.5314, 0.6311], ["O", 0.8755, 0.2092, 0.7259], ["O", 0.206, 0.7426, 0.4757], ["O", 0.5457, 0.7237, 0.8821], ["O", 0.7046, 0.5685, 0.7395], ["O", 0.2664, 0.7259, 0.9185], ["Al", 0.0343, 0.4386, 0.6199], ["O", 0.0188, 0.7853, 0.6289], ["O", 0.5301, 0.1702, 0.7935], ["Al", 0.8813, 0.1915, 0.782], ["Al", 0.6328, 0.0346, 0.7938], ["Mg", 0.6401, 0.7135, 0.8309], ["O", 0.6292, 0.1291, 0.9846], ["O", 0.4273, 0.3548, 0.8337], ["Al", 0.261, 0.3631, 0.8228], ["Mg", 0.0915, 0.8519, 0.7473], ["O", 0.3464, 0.3961, 0.6643], ["O", 0.1219, 0.1338, 0.9993], ["Al", 0.7678, 0.5307, 0.5923], ["O", 0.694, 0.8516, 0.7954], ["O", 0.6872, 0.7398, 0.4743], ["Mg", 0.0399, 0.0705, 0.8557], ["O", 0.5134, 0.0343, 0.4835], ["Al", 0.82, 0.3069, 0.8622], ["O", 0.2459, 0.0282, 0.5491], ["Al", 0.6372, 0.0764, 0.5197], ["Mg", 0.3706, 0.3244, 0.6035], ["Mg", 0.7746, 0.7581, 0.7454], ["O", 0.2993, 0.7127, 0.6254], ["O", 0.5753, 0.5475, 0.8072], ["O", 0.1635, 0.1434, 0.8912], ["O", 0.1006, 0.533, 0.6571], ["O", 0.3995, 0.8503, 0.4489], ["Mg", 0.352, 0.3592, 0.9167], ["O", 0.7834, 0.846, 0.6162], ["Mg", 0.2036, 0.5721, 0.8904], ["Al", 0.1181, 0.6311, 0.5053], ["O", 0.3748, 0.363, 0.4473], ["Al", 0.58, 0.9352, 0.696], ["O", 0.0957, 0.8974, 0.8689], ["O", 0.1759, 0.7512, 0.7002], ["O", 0.921, 0.7854, 0.7079], ["O", 0.9214, 0.4631, 0.7115], ["Al", 0.6467, 0.2711, 0.5861], ["O", 0.6045, 0.0427, 0.8514], ["O", 0.3682, 0.1755, 0.7129], ["O", 0.8125, 0.6842, 0.9156], ["O", 0.7543, 0.6677, 0.5636], ["Al", 0.901, 0.8623, 0.6573], ["O", 0.0469, 0.1095, 0.5846], ["O", 0.4739, 0.8095, 0.9594], ["O", 0.6187, 0.6361, 0.9892], ["O", 0.0477, 0.9962, 0.4854], ["Al", 0.4711, 0.507, 0.8488], ["O", 0.8127, 0.3232, 0.8056], ["O", 0.9043, 0.1778, 0.8781], ["Al", 0.9784, 0.3127, 0.7016], ["Al", 0.4215, 0.2473, 0.7619], ["O", 0.4071, 0.5306, 0.5851], ["O", 0.2094, 0.9531, 0.6416], ["Mg", 0.3004, 0.0075, 0.6958], ["Mg", 0.3577, 0.7299, 0.7059], ["O", 0.3977, 0.6415, 0.757], ["Al", 0.2746, 0.6152, 0.7933], ["Mg", 0.7518, 0.4901, 0.7956], ["O", 0.8804, 0.8661, 0.4462], ["O", 0.4998, 0.7623, 0.5478], ["Al", 0.4316, 0.6877, 0.5927], ["Al", 0.9299, 0.1562, 0.6185], ["O", 0.8448, 0.9153, 0.8745], ["Mg", 0.8959, 0.4062, 0.5284], ["O", 0.8003, 0.0623, 0.8009]]}, "definitions": "The barrier for holes is the channel's valence edge less the insulator's, and that for electrons is the insulator's conduction edge less the channel's. By our own rule, the glass's valence edge passes over one filled level for every 20 anions, which in oxides usually puts it 0.2 to 0.7 eV under the highest, and with nitrogen can put it further. Its conduction edge passes over up to as many empty levels that are spread over fewer than ten atoms.", "run_times": ["r²SCAN and HSE06 on the channel's crystal in our DFT code (8 atoms): 26 s on 16 vCPUs (Intel Xeon).", "melt, quench and vibrations of the glass with PET-MAD, 6 runs (131 atoms): 1,795 to 3,274 s each on 4 vCPUs (AMD EPYC, Intel Xeon).", "r²SCAN relaxation of the glass in our DFT code, 6 runs (131 atoms): 74 to 202 s each on 16 vCPUs (AMD EPYC, Intel Xeon).", "levels of the glass in our DFT code, once with HSE06 and twice with dielectric-dependent PBE0, 6 runs (131 atoms): 227 to 406 s each on 16 vCPUs (AMD EPYC).", "melt and quench of the insulator on the channel with PET-MAD, 10 runs (242 atoms): 695 to 1,437 s each on 16 vCPUs (AMD EPYC, Intel Xeon).", "r²SCAN relaxation of the stack in our DFT code, 10 runs (242 atoms): 74 to 176 s each on 16 vCPUs (AMD EPYC)."]}